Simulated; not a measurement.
{"material": "amorphous Zn₆₇Sn₃₃ oxide", "nominal_atomic_percent": {"O": 57.08, "Sn": 14.16, "Zn": 28.76}, "how_its_cells_were_made": "The learned potential PET-MAD-S 1.6 cooled 6 melts of about 99 atoms (starting temperature 3200 to 3600 K) at 70 to 240 K/ps, with its pressure corrected to DFT's, to 45% of their starting temperature, and then to 300 K in a few ps. VASP, in r²SCAN+rVV10 without spin, then relaxed each glass's atoms and volume at 0 K. Springs kept the hot anions from pairing. So fast a quench leaves more disorder than a real glass has, and the composition may really crystallise or unmix.", "cell": "Number 1 of 6. One cell's values scatter about the glass's.", "atoms_in_the_cell": {"O": 57, "Sn": 14, "Zn": 29}, "structure": {"method": "A learned potential's quench, last relaxed in r²SCAN+rVV10 by our DFT code.", "cubic_cell_side_angstrom": 10.655, "positions_angstrom": {"O": [[9.34, 8.25, 8.72], [5.76, 9.35, 2.37], [5.97, 4.56, 7.11], [3.81, 2.73, 0.38], [8.63, 1.18, 4.67], [8.68, 3.42, 9.91], [3.24, 10.44, 9.99], [3.04, 4.05, 5.61], [2.33, 6.06, 0.92], [3.01, 2.17, 7.98], [7.26, 4.15, 4.38], [7.89, 2.67, 7.16], [8.52, 9.4, 2.71], [5.14, 1.76, 5.18], [8.49, 5.69, 7.77], [9.09, 6.24, 0.18], [3.93, 7.22, 6.95], [8.44, 0.42, 10.51], [3.71, 5.03, 9.06], [0.33, 1.99, 7.95], [6.04, 6.76, 4.92], [9.38, 3.65, 2.59], [4.75, 6.73, 2.38], [6.41, 9.59, 5.18], [4.49, 4.24, 3.27], [8.64, 10.63, 7.45], [7.85, 6.65, 3.01], [3.84, 9.49, 4.54], [6.76, 1.17, 2.64], [9.22, 8.61, 5.21], [6.5, 5.71, 9.61], [1.82, 7.42, 9.27], [2.81, 10.16, 7.21], [1.97, 3.4, 2.85], [6.79, 4.41, 1.64], [10.15, 5.79, 5.2], [1.04, 1.25, 10.64], [4.72, 8.03, 9.94], [7.43, 8.33, 0.41], [6.71, 7.87, 7.74], [0.53, 9.88, 8.64], [2.4, 1.59, 5.35], [0.76, 7.74, 6.58], [3.9, 1.1, 2.81], [0.89, 3.98, 10.44], [1.2, 4.86, 7.71], [5.77, 0.25, 0.07], [0.12, 0.07, 5.9], [2.5, 9.01, 1.63], [10.54, 6.83, 2.7], [10.62, 3.02, 5.49], [2.46, 6.67, 4.14], [0.96, 9.2, 3.96], [5.72, 0.28, 7.9], [6.05, 2.84, 9.51], [10.48, 8.87, 0.86], [0.16, 0.89, 2.79]], "Sn": [[9.85, 10.32, 4.03], [9.45, 1.63, 6.48], [0.54, 7.33, 4.55], [1.87, 0.64, 8.8], [7.9, 7.09, 9.31], [5.38, 0.1, 3.82], [7.23, 10.35, 1.3], [7.35, 4.09, 8.57], [1.89, 5.46, 9.65], [10.05, 9.18, 7.09], [9.01, 7.64, 1.63], [6.11, 5.47, 3.25], [1.62, 3.11, 6.68], [3.49, 2.68, 4.05]], "Zn": [[2.1, 10.31, 5.24], [10.28, 5.71, 7.09], [5.0, 9.79, 9.24], [3.49, 8.2, 3.1], [6.98, 9.72, 7.04], [6.42, 3.14, 5.85], [7.91, 2.54, 3.3], [4.89, 6.51, 8.65], [5.54, 7.79, 1.02], [1.08, 10.44, 1.5], [7.0, 1.12, 9.3], [0.23, 2.73, 3.49], [7.48, 8.18, 4.27], [9.77, 9.81, 9.96], [3.3, 5.86, 5.81], [4.2, 3.21, 9.09], [4.91, 8.28, 5.67], [6.86, 6.21, 6.56], [1.18, 7.5, 1.38], [5.51, 3.44, 0.77], [4.07, 0.82, 0.86], [2.96, 5.34, 2.57], [2.37, 8.26, 7.62], [1.95, 2.88, 0.96], [10.36, 2.57, 9.81], [9.06, 5.08, 3.87], [2.89, 8.5, 10.46], [8.67, 4.44, 0.91], [4.21, 0.92, 6.8]]}}, "density": {"method": "The volume that VASP's r²SCAN+rVV10 gave after the learned potential's quench.", "known_error": "It was 4% from the measured density (root mean square) in 45 oxide glasses and dense films.", "g_per_cm3": 6.14}, "thermal_conductivity": {"method": "Calculated by the harmonic theory of Allen and Feldman, in r²SCAN+rVV10 without spin, by our plane-wave PAW DFT code. That relaxed the cell's atoms again at its volume, to 0.003 eV/Å, and found its force constants by perturbation theory, at 500 eV and Γ. They were interpolated to 4×4×4 wavevectors, with the long-ranged forces of the Born charges. A mode's diffusivity sums its couplings to the others by the heat flux, and we gave that sum's delta function a Gaussian's standard deviation of 1 meV, which is four spacings of the lower half of the modes. The modes have Bose–Einstein statistics, and the structure is frozen at every temperature. Anharmonicity, the long free paths of sound waves, any electrons' heat and a film's interfaces are left out.", "known_error": "It usually reads low, and it failed its check on films. For about 55 bulk oxide glasses at room temperature, it gave a median 0.8 of the measured value, and 0.65 to 1.1 for eight in ten. About a quarter of those were measured as diffusivities, which we multiplied by our own heat capacities. For 19 oxide and nitride films the median was 0.8 too, but that range was 0.5 to 1.6, and it predicted the changes between one laboratory's films no better than assuming none. In–Zn and In–Ga–Zn oxides read 0.45 to 0.75, and no oxide of Hf or Zr could be checked. Other temperatures are nearly unchecked, and the cold values can be much lower still, as Si₃N₄'s was at 100 K.", "at_300_k_w_per_m_k": 0.795, "along_x_y_and_z_at_300_k_w_per_m_k": [0.788, 0.794, 0.803], "by_temperature_w_per_m_k": {"100 K": 0.455, "150 K": 0.592, "200 K": 0.686, "250 K": 0.751, "300 K": 0.795, "400 K": 0.849, "500 K": 0.878, "600 K": 0.895}}, "dielectric_response": {"method": "Perturbation theory in r²SCAN+rVV10 by our DFT code, on a shifted 2×2×2 mesh, with the ions' part from the harmonic modes at Γ. One soft mode can dominate that part in a cell.", "known_error": "These weren't themselves checked against measurements. In 356 oxide cells both constants were a median 2% above those of a method in VASP, whose static constant erred by about 25% against measured oxides. That one was 1.6 to 1.8 times too high for five of nine films with much La or Zr, and only 0.4 to 0.6 of the four highest measured constants, those of Nb₂O₅, SrTa₂O₆, LaLuO₃ and a bismuth borate.", "electronic_dielectric_constant": 4.19, "static_dielectric_constant": 13.6, "mean_born_charges_e": {"O": -2.07, "Sn": 3.94, "Zn": 2.16}}, "notes_on_the_results": {"remarks": ["1 of the 6 melts showed Bragg peaks at first, and ended amorphous only when cooled again, faster."]}, "run_times": ["r²SCAN+rVV10 relaxation, perturbation theory with a field and Allen–Feldman sums in our DFT code (100 atoms): 961 s on 16 vCPUs (AMD EPYC)."]}